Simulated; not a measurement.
{"formula": "AgRuO4", "space_group": "I4_1/a", "property": "magnetic moments under pressure", "method": {"name": "r²SCAN, from cells of slightly less and more volume with the shape and atoms relaxed, at 0 K", "program": "dft", "known_error": "In our tests of r²SCAN on three strongly magnetic metals, the net moment's fall with pressure was within 12% of the measured one in two of them, but three times too small in YFe₂, and in 29 crystals whose d ln m/d ln V was 1 or more, another meta-GGA found no magnetic order in half, and typically differed by a factor of two in the rest."}, "notes": ["The remaining notes are on the crystal's structure and ground state.", "Without a U, r²SCAN can turn an insulating oxide or halide with moments into a metal.", "r²SCAN can give a metal moments that are too large, or that the real one lacks, and can choose the wrong order."], "caution": "The crystal's structure or ground state is in some doubt; see the notes after the results.", "structure": {"origin_choice": 2, "cell": {"a": 5.134, "c": 11.762}, "sites": [["Ag", "4a", 0, 0.25, 0.125], ["Ru", "4b", 0, 0.25, 0.625], ["O", "16f", 0.1514, 0.0077, 0.7047]], "relaxed_in": "r²SCAN", "starting_structure": "a calculated one from the Materials Project"}, "values": {"log_moment_slope_with_log_volume": 2.19, "hydrostatic_bulk_modulus_GPa": 55.2}, "ground_state": {"method": "r²SCAN", "program": "dft", "energy_above_hull_meV_per_atom": 15, "magnetic_order": "antiferromagnetic"}, "notes_on_the_results": {"notes": ["With 2% less and more volume (steps of 0.02 in ln V), and the shape and atoms relaxed, in the same magnetic order, the pressure changes by +1.19 and −1.02 GPa, which is a bulk modulus of 55.2 GPa. Each 1% of volume changes a by 0.21% and c by 0.59%.", "The integral of the spin density's size, which is 0.12 μB per atom, changes by −4.74% when squeezed and by +4.03% when stretched, so d ln m/d ln V is 2.19.", "The remaining notes are on the crystal's structure and ground state.", "In its magnetic order, a distortion strains the crystal by up to 0.3%, which is averaged out in the structure that is given."]}, "run_times": {"this_property": ["r²SCAN relaxation in a fixed cell, 9 runs (24 atoms, 7×7×7 k-mesh, spin-polarised): from 84 s (2 steps) to 4.2 min (4 steps) on 16 vCPUs, summing to 23 min."]}}